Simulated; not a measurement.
{"property": "core-level binding energies and their shifts (XPS)", "surface": "α-cristobalite SiO₂(101) with 4.9 single silanols per nm²", "species": "What this step leaves on the surface.", "step": "Ligand's removal by a hydrogen atom, on α-cristobalite SiO₂(101) with 4.9 single silanols per nm²: first Sn(NMe₂)₄ binds at O–H and loses NMe₂ as HNMe₂; and in this step an H atom takes the grafted group's NMe₂, as HNMe₂", "equation": "O–Sn(NMe₂)₃* + H → O–Sn(NMe₂)₂* + HNMe₂", "notation": "A star marks what is bound to the surface. The atoms before a grafted atom count the surface's hydrogens that its ligands have taken, and it may be bonded to more. NMe₂ is dimethylamido.", "molecules": ["Sn(NMe₂)₄, tetrakis(dimethylamido)tin (TDMASn)", "H, hydrogen atom", "HNMe₂, dimethylamine"], "structure_from": "r²SCAN+rVV10 in our DFT code relaxed it, after a search with a learned potential. In that functional the step's energy is -1.98 eV, where a negative one is downhill. That doesn't show that the step occurs, and the product may have lower forms.", "series": ["Core levels after a step on α-cristobalite SiO₂(101) with 4.9 single silanols per nm²: first M(NMe₂)₄ binds at O–H and loses NMe₂ as HNMe₂; and in this step an H atom takes the grafted group's NMe₂, as HNMe₂, changing the central atom M", "Core levels after a step on α-cristobalite SiO₂(101) with 4.9 single silanols per nm²: first SnL₄ binds at O–H and loses L as HL; and in this step an H atom takes the grafted group's L, as HL, changing the ligand L", "Core levels after a step on α-cristobalite SiO₂(101) with 4.9 single silanols per nm²: first a precursor of Sn binds at O–H and loses NMe₂ as HNMe₂; and in this step an H atom takes the grafted group's NMe₂, as HNMe₂, changing the rest of the precursor"], "slab": "The slab was cut from the bulk crystal, with two sheets of tetrahedra. Its lowest layers are held at the bulk's places, and their cut bonds are capped with H. Its top was annealed with the learned potential PET-MAD-S 1.6, and r²SCAN+rVV10 then chose among several forms. Here its cell has 64 O, 32 Si, 27 H, Sn, 4 C and 2 N in all, on 1.63 nm², which makes 0.61 of the added species per nm².", "definition": "A binding energy is the energy that takes one electron out of that atom's core shell, with the other electrons relaxed and the nuclei held, as in the main line of an X-ray photoelectron spectrum (XPS). It counts from the clean face's vacuum level, with the substrate's own lines held where they are on the clean face, as spectra are aligned in practice. A measured spectrum counts from the sample's Fermi level, and so lies several eV lower, so it's the distances between the lines here, the substrate's included, that compare with one. A shift is this line less the other, so that a positive one is a higher binding energy. Its initial-state part is the change in the depth of the shell's Kohn–Sham level without a hole, and its final-state part is the rest, which is negative where the hole is better screened. Satellites, multiplets and vibrations are left out.", "method": "Plane-wave PAW DFT in VASP 6.6.1, in r²SCAN, HSE06 and PBEsol, all on that one structure, with a cutoff of 450 eV, real-space projectors, Gaussian smearing of 0.05 eV, the Γ point, and the Coulomb kernel cut off across the vacuum. The PAW files are O, Si_GW, H, Sn_d, C and N_GW. Each energy is the difference of two self-consistent total energies, with and without the hole (ΔSCF). The hole is spherical and has no spin, and the rest of the core is frozen. The runs are spin-polarised, with the total moment held at 1 μB. The electron leaves the slab. Our own classical correction turns the thin slab, with a hole in every cell, into a thick solid with one hole. It treats the hole as a charge in a layered dielectric (after Komsa and Pasquarello, Phys. Rev. Lett. 110, 095505, 2013), whose permittivity is the slab's own answer to a field in r²SCAN. With a hole the bands' fillings are held, with few or no empty bands, so VASP's warnings of too few bands and of their order are expected. The energy is minimised until a step gains under 3 meV, or for at most 21 steps (twice, if those still gain over 30), in PBEsol from the ground state's orbitals, and then in each other functional from the last one's. That aims at the state which grows out of the ground state, though where the hole pulls an empty level down, electrons can drift into it. Charges are Bader's, from critic2, and count the hole's own. They're only a rough guide to a shift, since a hole makes its atom's basin swell, and the border between two atoms of one element moves easily. So a species' gain of Bader electrons overstates what the hole draws from the slab, most of all where its atom is bonded to the surface. A bond here is a distance within about 0.4 Å of the sum of two covalent radii.", "scale": "The calculation gives only differences, so each functional is made to match one measured line of each element, which no shift depends on: Sn 3d5/2 at 484.9 eV from the Fermi level in white tin (as given by the X-Ray Data Booklet), with HSE06 made to match r²SCAN on SnMe4 gas instead; N 1s at 405.52 eV in NH3 gas (as given by Jana and Herbert, 2023); C 1s at 290.84 eV in CH4 gas (as given by Wang and Chong, 2025); O 1s at 539.9 eV in H2O gas (as given by Ozaki et al., 2016); Si 2p3/2 at 107.1 eV in SiH4 gas (our estimate from the 107.3 eV that Ozaki et al., 2016 give for Si 2p, which we take for the doublet's centre). ", "known_errors": "Our lab check was on OH, water and small molecules on oxides, half of them on TiO₂. r²SCAN missed 14 measured shifts between two lines of one element in one sample by 0.30 eV on average, or 11% of their mean size (HSE06 by 0.31 eV and PBEsol by 0.29 eV), and by 1.1 at most, and had the right sign in 14 of the 14 of 0.2 eV or more. It missed 4 distances between lines of unlike elements by 0.34 eV on average, or 0.16% (HSE06 by 0.26 eV and PBEsol by 0.53 eV), and by 0.5 at most. That met our own marks. It had no case like this one, with such a species on this sort of substrate, so these values' errors may be larger. The scale of Sn is set in a metallic crystal, and carries over to other materials less well. On such scales r²SCAN's binding energies of gases were off from measurements by -0.1 to +0.1 eV for Sn, -1.2 to -0.3 eV for Ti, -1.1 to -0.3 eV for Cr, +0.3 to +0.4 eV for Fe and +0.2 to +0.9 eV for Co (at most 0.3%), and no other element was tested. A distance between such a line and another element's has that error too, and shifts between like compounds should be surer. On the molecules by which we chose the PAW files, r²SCAN's shifts differed on average from those of all-electron PySCF, whose whole core relaxes, by 0.03 eV for Sn (1%; 5 molecules; 0.17 eV in the final-state part alone), 0.04 eV for N (1%; 8 molecules; 0.02 eV in the final-state part alone), 0.05 eV for C (1%; 10 molecules; 0.03 eV in the final-state part alone), 0.03 eV for O (2%; 8 molecules; 0.05 eV in the final-state part alone) and 0.18 eV for Si (7%; 6 molecules; 0.11 eV in the final-state part alone). In tests on a few insulators and semiconductors, a line moved by 0.03 eV on average and 0.16 at most with the holes twice as far apart, at the same coverage (21 holes, in PBEsol); by 0.03 eV on average and 0.10 at most with a thicker slab (9 holes, in PBEsol); by 0.01 eV on average and 0.08 at most with a finer k-mesh (15 holes, in PBEsol); by 0.03 eV on average and 0.13 at most with a cutoff of 600 eV and exact projectors (9 holes, in r²SCAN). Between our thin slabs of one compound, the distance of the substrate's own lines from each other varies by up to about 0.4 eV (0.7 in SrTiO₃). No shift of a surface species from a free molecule was checked against measurements, and such a one also has the error of the face's vacuum level. The lines are for this coverage, and include the field of the species in the other cells. In three PBEsol tests outside metals, a quarter of the coverage moved a line by 0.14 to 0.37 eV, or 14 to 27% of the species' change to the vacuum level. A line also depends on its structure: bonds 0.02 Å shorter moved one molecule's Hf 4f by 0.22 eV.", "substrate": {"about": "Its own lines are of a hole on one atom near the clean slab's middle, which is only 4 Å under its outermost atoms, moved by their initial-state shifts to the mean of that element's atoms there.", "binding_energy_eV": {"Si 2p3/2": {"r²SCAN": 108.64, "HSE06": 108.69, "PBEsol": 108.4}, "O 1s": {"r²SCAN": 537.97, "HSE06": 537.95, "PBEsol": 537.94}}, "electronic_permittivity_in_the_slab's_middle_in_r²SCAN": 2.2, "change_of_the_vacuum_level_from_the_clean_face's_in_r²SCAN_eV": -0.91}, "lines": [{"line": "Sn 3d5/2", "atom": "Sn1", "which_is": "Sn in C4H12N2Sn, bonded to 2 N, and to O of the surface", "atoms_like_it_with_itself": 1, "bond_lengths_ang": {"N": [2.14, 2.14], "surface O": [2.0]}, "height_over_the_clean_face's_outermost_heavy_atom_ang": 1.5, "binding_energy_eV": {"r²SCAN": 491.92, "HSE06": 492.03, "PBEsol": 491.78}, "shifts": [{"from": "free Sn(NMe2)4's Sn bonded to 4 N", "eV": {"r²SCAN": 0.45, "HSE06": 0.45, "PBEsol": 0.45}, "initial-state_part_in_r²SCAN_eV": 1.03, "final-state_part_in_r²SCAN_eV": -0.58}], "in_r²SCAN": {"bader_charge_without_and_with_the_hole_e": [1.45, 1.81], "species'_gain_of_bader_electrons_with_the_hole": 0.18, "moment_without_and_with_the_hole_muB": [0.12, 0.01], "correction_for_the_hole's_images_already_included_eV": 2.24}}, {"line": "N 1s", "atom": "N2", "which_is": "N in C4H12N2Sn, bonded to 2 C and Sn", "atoms_like_it_with_itself": 1, "bond_lengths_ang": {"C": [1.46, 1.46], "Sn": [2.14]}, "hydrogen_bonds": ["accepted from O, 1.60 Å from the H"], "height_over_the_clean_face's_outermost_heavy_atom_ang": 1.8, "binding_energy_eV": {"r²SCAN": 403.76, "HSE06": 403.79, "PBEsol": 404.0}, "shifts": [{"from": "free Sn(NMe2)4's N bonded to 2 C and Sn", "eV": {"r²SCAN": 0.38, "HSE06": 0.35, "PBEsol": 0.46}, "initial-state_part_in_r²SCAN_eV": 1.35, "final-state_part_in_r²SCAN_eV": -0.97}], "in_r²SCAN": {"bader_charge_without_and_with_the_hole_e": [-1.2, -1.18], "species'_gain_of_bader_electrons_with_the_hole": 0.13, "moment_without_and_with_the_hole_muB": [0.12, 0.02], "correction_for_the_hole's_images_already_included_eV": 2.26}}, {"line": "N 1s", "atom": "N3", "which_is": "N in C4H12N2Sn, bonded to 2 C and Sn", "atoms_like_it_with_itself": 1, "bond_lengths_ang": {"C": [1.44, 1.44], "Sn": [2.14]}, "height_over_the_clean_face's_outermost_heavy_atom_ang": 2.4, "doubt": "The atom has a moment, so its measured line is split by the hole's spin, and this is only about the mean of those parts.", "binding_energy_eV": {"r²SCAN": 403.54, "HSE06": 403.57, "PBEsol": 403.71}, "shifts": [{"from": "free Sn(NMe2)4's N bonded to 2 C and Sn", "eV": {"r²SCAN": 0.17, "HSE06": 0.13, "PBEsol": 0.16}, "initial-state_part_in_r²SCAN_eV": 1.95, "final-state_part_in_r²SCAN_eV": -1.78}], "in_r²SCAN": {"bader_charge_without_and_with_the_hole_e": [-1.12, -1.19], "species'_gain_of_bader_electrons_with_the_hole": 0.17, "moment_without_and_with_the_hole_muB": [0.35, 0.03], "correction_for_the_hole's_images_already_included_eV": 2.25}}, {"line": "C 1s", "atom": "C4", "which_is": "C in C4H12N2Sn, bonded to 3 H and N", "atoms_like_it_with_itself": 3, "bond_lengths_ang": {"H": [1.09, 1.1, 1.1], "N": [1.46]}, "height_over_the_clean_face's_outermost_heavy_atom_ang": 3.0, "binding_energy_eV": {"r²SCAN": 291.37, "HSE06": 291.38, "PBEsol": 291.35}, "shifts": [{"from": "free Sn(NMe2)4's C bonded to 3 H and N", "eV": {"r²SCAN": 0.4, "HSE06": 0.39, "PBEsol": 0.4}, "initial-state_part_in_r²SCAN_eV": 1.0, "final-state_part_in_r²SCAN_eV": -0.6}], "in_r²SCAN": {"bader_charge_without_and_with_the_hole_e": [0.34, -0.78], "species'_gain_of_bader_electrons_with_the_hole": 0.09, "range_of_the_like_atoms'_initial-state_shifts_from_this_one_eV": [-0.18, 0.03], "correction_for_the_hole's_images_already_included_eV": 2.33}}, {"line": "C 1s", "atom": "C5", "which_is": "C in C4H12N2Sn, bonded to 3 H and N", "atoms_like_it_with_itself": 1, "bond_lengths_ang": {"H": [1.09, 1.1, 1.1], "N": [1.44]}, "height_over_the_clean_face's_outermost_heavy_atom_ang": 3.8, "binding_energy_eV": {"r²SCAN": 291.55, "HSE06": 291.56, "PBEsol": 291.49}, "shifts": [{"from": "free Sn(NMe2)4's C bonded to 3 H and N", "eV": {"r²SCAN": 0.58, "HSE06": 0.58, "PBEsol": 0.55}, "initial-state_part_in_r²SCAN_eV": 1.42, "final-state_part_in_r²SCAN_eV": -0.84}], "in_r²SCAN": {"bader_charge_without_and_with_the_hole_e": [0.36, -0.73], "species'_gain_of_bader_electrons_with_the_hole": 0.14, "correction_for_the_hole's_images_already_included_eV": 2.37}}, {"line": "O 1s", "atom": "O6", "which_is": "surface O bonded to Si, and to Sn of the species", "atoms_like_it_with_itself": 1, "bond_lengths_ang": {"Si": [1.59], "species Sn": [2.0]}, "height_over_the_clean_face's_outermost_heavy_atom_ang": -0.4, "binding_energy_eV": {"r²SCAN": 536.34, "HSE06": 536.3, "PBEsol": 536.4}, "shifts": [{"from": "the substrate's own line", "eV": {"r²SCAN": -1.63, "HSE06": -1.66, "PBEsol": -1.55}, "initial-state_part_in_r²SCAN_eV": -0.83, "final-state_part_in_r²SCAN_eV": -0.8}], "in_r²SCAN": {"bader_charge_without_and_with_the_hole_e": [-1.49, -0.86], "correction_for_the_hole's_images_already_included_eV": 2.12}}], "agreement_of_the_functionals": {"shifts_whose_sign_they_agree_on": 6, "shifts_whose_sign_they_disagree_on": 0, "their_mean_span": "0.05 eV, or 8% of the shifts' mean size"}, "clean_face's_top_atoms'_binding_energies_in_r²SCAN_eV": ["O bonded to H and Si, 0.3 Å deep: 538.52", "O bonded to 2 Si, 1.3 Å deep: 538.13", "O bonded to 2 Si, 1.9 Å deep: 538.04", "O bonded to 2 Si, 2.9 Å deep: 537.98"], "structure": {"about": "In Å, with z along the outward normal. The atoms with lines are numbered, and the rest of the species and the slab's nearest atoms follow.", "cell_ang": [[12.857, 0.0, 0.0], [-2.052, 12.692, 0.0], [0.0, 0.0, 23.0]], "atoms": ["Sn1 0.00 0.00 0.00", "N2 0.02 2.12 0.33", "N3 -1.89 -0.43 0.90", "C4 -0.73 2.57 1.50", "C5 -1.94 -0.66 2.33", "O6 -0.81 0.12 -1.83", "C 1.34 2.76 0.31", "H -1.74 2.14 1.49", "H -0.81 3.66 1.47", "H -0.25 2.30 2.45", "H 1.93 2.54 1.21", "H 1.90 2.44 -0.56", "H 1.21 3.84 0.25", "C -2.89 -1.19 0.19", "H -2.80 -1.03 -0.88", "H -3.89 -0.87 0.50", "H -2.82 -2.27 0.40", "H -1.15 -0.10 2.84", "H -1.84 -1.72 2.59", "H -2.90 -0.32 2.72", "Si -0.92 -0.59 -3.24", "H -0.74 2.89 -0.85", "O 2.72 0.24 -1.45", "O -0.36 0.43 -4.38", "O -1.28 3.56 -1.41", "O -0.07 -1.98 -3.31", "O -2.44 -1.05 -3.60", "O 1.61 1.84 -3.22", "O -4.94 -1.18 -2.79", "Si 2.94 0.99 -2.89", "Si -3.90 -0.40 -3.77", "O 4.20 2.00 -2.79", "Si 0.43 1.84 -4.33", "H 2.87 -0.71 -1.44", "O 0.46 5.17 -2.75", "O -3.77 1.16 -3.37", "H -3.33 3.25 -1.52"]}, "run_times": ["the ground state of a slab in VASP, in PBEsol and then r²SCAN and then HSE06, with its answer to a field (130 atoms): 2,508 s on 16 vCPUs (AMD EPYC).", "a core hole of a slab in VASP, in PBEsol and then r²SCAN and then HSE06, 6 runs (130 atoms): 1,197 to 2,192 s each on 16 vCPUs (AMD EPYC, Intel Xeon)."]}